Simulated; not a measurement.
{"formula": "ScNiGe", "space_group": "Pnma", "property": "Raman spectrum", "method": {"name": "harmonic modes at Γ, from force constants by perturbation theory in r²SCAN", "program": "The DFT code, with our own scripts for the modes and their symmetries", "known_error": "In our tests on 8 metals, half of 23 measured Raman lines were met within 2.1%, but three were 13 to 15% off."}, "notes": ["Only a few kinds of bond are examined in naming a mode's motion, so it may also stretch others.", "The lines' areas aren't calculated.", "The k-points can move a metal's low modes far: in our tests a denser mesh raised one by half in one metal, and made a large imaginary one real in another."], "caution": "Some of these results are doubtful; see the notes after them.", "values": {"lines_allowed_by_symmetry": 18, "strongest_line_cm-1": null, "strongest_line_percent_of_area": null, "strongest_line_efficiency_1e-9_per_cm_per_sr": null, "total_efficiency_1e-9_per_cm_per_sr": null, "lines": [{"frequency_cm-1": 94, "symmetry": "Ag", "kinetic_energy_and_motion": "Ni 62%, Ge 38%"}, {"frequency_cm-1": 111, "symmetry": "B3g", "kinetic_energy_and_motion": "Ni 59%, Ge 41%"}, {"frequency_cm-1": 115, "symmetry": "B1g", "kinetic_energy_and_motion": "Ge 47%, Ni 39%"}, {"frequency_cm-1": 117, "symmetry": "Ag", "kinetic_energy_and_motion": "Ge 62%, Ni 22%, Sc 16%"}, {"frequency_cm-1": 118, "symmetry": "B2g", "kinetic_energy_and_motion": "Ni 70%, Ge 20%"}, {"frequency_cm-1": 143, "symmetry": "Ag", "kinetic_energy_and_motion": "Ni 58%, Ge 21%, Sc 21%; stretches Ni–Ge"}, {"frequency_cm-1": 160, "symmetry": "B2g", "kinetic_energy_and_motion": "Ge 59%, Sc 29%"}, {"frequency_cm-1": 176, "symmetry": "Ag", "kinetic_energy_and_motion": "Sc 99%"}, {"frequency_cm-1": 189, "symmetry": "B2g", "kinetic_energy_and_motion": "Ge 75%, Ni 22%; stretches Ni–Ge"}, {"frequency_cm-1": 190, "symmetry": "B1g", "kinetic_energy_and_motion": "Sc 57%, Ni 41%"}, {"frequency_cm-1": 199, "symmetry": "B2g", "kinetic_energy_and_motion": "Ni 80%; stretches Ni–Ge"}, {"frequency_cm-1": 201, "symmetry": "B3g", "kinetic_energy_and_motion": "Sc 95%"}, {"frequency_cm-1": 227, "symmetry": "B2g", "kinetic_energy_and_motion": "Sc 77%"}, {"frequency_cm-1": 243, "symmetry": "Ag", "kinetic_energy_and_motion": "Sc 61%, Ge 31%"}, {"frequency_cm-1": 250, "symmetry": "Ag", "kinetic_energy_and_motion": "Ni 49%, Ge 48%; stretches Ni–Ge"}, {"frequency_cm-1": 267, "symmetry": "B3g", "kinetic_energy_and_motion": "Ge 55%, Ni 40%; stretches Ni–Ge"}, {"frequency_cm-1": 270, "symmetry": "B2g", "kinetic_energy_and_motion": "Sc 71%, Ge 28%"}, {"frequency_cm-1": 289, "symmetry": "B1g", "kinetic_energy_and_motion": "Ge 51%, Sc 29%, Ni 20%; stretches Ni–Ge"}], "optical_modes_by_where_symmetry_allows_them": {"Raman": "6Ag + 3B1g + 6B2g + 3B3g", "infrared": "5B1u + 2B2u + 5B3u", "neither Raman nor infrared": "3Au"}}, "structure": {"cell": {"a": 6.464, "b": 4.064, "c": 7.034}, "sites": [["Sc", "4c", 0.0063, 0.25, 0.2078], ["Ni", "4c", 0.3126, 0.25, 0.9207], ["Ge", "4c", 0.2044, 0.25, 0.5927]], "relaxed_in": "r²SCAN", "starting_structure": "a calculated one from the Materials Project"}, "ground_state": {"method": "r²SCAN", "program": "dft", "energy_above_hull_meV_per_atom": 0, "magnetic_order": "none"}, "notes_on_the_results": {"notes": ["In r²SCAN the crystal has no gap, so any laser would be in resonance.", "A separate calculation of its harmonic spectrum, by frozen waves, found no imaginary mode at its own wavevectors.", "The remaining notes are on the crystal's structure and ground state.", "Learned potentials relaxed some other structures of this formula and put them higher, and DFT didn't calculate them, so one may still be lower."]}, "run_times": {"this_property": ["r²SCAN DFPT Γ-point phonons with their ground state (12 atoms, 504 k-points): 34 min on 16 vCPUs (AMD EPYC)."]}}